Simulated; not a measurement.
{"material": "Re(0001) on InTaO₄(010) (wolframite structure)", "family": "metal films on oxides and halides", "design": {"metal": "Re(0001)", "substrate": "InTaO4(010)"}, "interface": "Re(0001) on InTaO₄(010) (wolframite structure)", "metal_structure": "hcp", "model": "A clean film on a clean face, at 0 K. It is strained to a common cell with at least six of its atoms to a layer, and never to a smaller one or a multiple of that, even where the two lattices match, so it usually meets the face at many different sites. The work of adhesion is the work to part them, or twice the metal's surface energy if that is less. The contact angle follows from it by the Young–Dupré equation.", "method": "r²SCAN+rVV10 with PAW at 450 eV, in the DFT code. The learned potential PET-MAD searched for the face's reconstruction and the film's placing, and DFT relaxed the lowest that it found, with the ceramic's lower half held and the film's outer layers rigid. There is no dipole correction. Each material's crystal and surface energy, and an insulator's band edges, were calculated once beforehand, and aren't among this design's timed runs.", "check_against_measurements": {"summary": "The work of adhesion was compared with published wetting, mostly read at second hand (Harding 1970, Ogino 1973, Li 1992, Gladkikh 2015, and others). Nearly all is of liquid drops, whose works were divided by 0.78, the median ratio of the liquids' measured tensions to the calculated surface energies. On 46 pairs, changes were 0.73 J/m² off, against 0.84 for predicting none, but changes of substrate alone were no better than predicting none, and Fe, Co and Ni on silica came out about 1 J/m² too low. So the least change is supported only for a change of metal. A single contact angle, fitted to all pairs, does better, at 0.60. Pairs that reacted in the laboratory were left out, though some are allowed here, such as Ti on MgO. The angle was not scored, and the height and the barrier are unchecked. Three pairs that were found later, on Y₂O₃ and BaTiO₃, were missed by 0.4 to 0.6 J/m², and leave those figures nearly as they are. Only 16 of the listed crystals were compared, so the rest are unchecked, as are films of Sb, Bi and compounds.", "properties": {"work of adhesion": {"bar": "missed, with an error in a change of 0.73 J/m² where at most 0.45 was allowed, and 73% of signs right where 80% were needed", "least_change_taken_as_resolved": "0.8 J/m²"}}, "failed": {"a work of adhesion's change between two substrates": "an error in a change of 0.68 J/m², against a bar of 0.45 and 0.60 for predicting no change"}}, "warnings": ["There is no Hubbard U, and no spin unless the metal is a magnet, so electrons that pass to the oxide's cations are poorly described."], "work_of_adhesion_J_per_m2": 1.76, "work_to_part_J_per_m2": 1.76, "work_to_part_before_sides_relax_J_per_m2": 2.81, "work_to_part_by_PET_MAD_J_per_m2": 1.57, "given_back_as_sides_relax_J_per_m2": {"film": 0.23, "ceramic": 0.82}, "contact_angle_degrees": 117, "metal_surface_energy_J_per_m2": 3.21, "ceramic_surface_energy_mean_of_both_faces_J_per_m2": 1.17, "first_layer_above_highest_ceramic_atom_angstrom": 1.92, "first_layer_to_nearest_ceramic_atom": {"Re–O": {"least_angstrom": 2.11, "mean_angstrom": 2.57, "film_atoms": 15, "film_atoms_near_the_least": 9, "near_means_within_angstrom": 0.35}, "Re–In": {"least_angstrom": 2.69, "mean_angstrom": 3.22, "film_atoms": 15, "film_atoms_near_the_least": 5, "near_means_within_angstrom": 0.35}, "Re–Ta": {"least_angstrom": 3.54, "mean_angstrom": 3.95, "film_atoms": 15, "film_atoms_near_the_least": 6, "near_means_within_angstrom": 0.35}}, "in_the_top_angstrom_of_a_cell_of_the_bare_face": "2 O and 1 In", "area_angstrom2": 99.6, "film_principal_strains": [0.0401, -0.0271], "angle_as_laid_between_film_shortest_in_plane_bond_and_face_shortest_repeat_degrees": 14.8, "k_mesh": [3, 3, 1], "electron_barrier_with_HSE06_edges_eV": 1.61, "ceramic_HSE06_gap_on_its_mesh_eV": 5.46, "barrier_range_over_the_middle_atoms_eV": 0.23, "barrier_definition": "The bulk's HSE06 conduction edge, lined up on the electrostatic potential at the slab's middle atoms, less the slab's r²SCAN+rVV10 Fermi level. The range is the span of those atoms' line-ups. That span is between single sites of a thin, relaxed slab, and isn't the mean's error. In 173 test designs the innermost atoms alone moved the mean by at most about 0.25 eV.", "bulk_HSE06_and_r2SCAN_edges_seconds_on_16_CPUs": 35, "crystals": ["InTaO₄ is indexed in P2/c, with a = 4.831 Å, b = 5.777 Å, c = 5.155 Å, β = 91.3°, as DFT relaxed it. It started from the Crystallography Open Database's entry 4329321, which PET-MAD relaxed first."], "structure_relaxed_by_PET_MAD": {"cell_angstrom": [[-0.219, 9.66, 0.0], [-10.31, 0.0, 0.0], [0.0, 0.0, 29.98]], "elements": ["O", "O", "O", "O", "O", "O", "O", "O", "In", "In", "In", "In", "Ta", "Ta", "Ta", "Ta", "O", "O", "O", "O", "O", "O", "O", "O", "O", "O", "O", "O", "O", "O", "O", "O", "Ta", "Ta", "Ta", "Ta", "In", "In", "In", "In", "O", "O", "O", "O", "O", "O", "O", "O", "O", "O", "O", "O", "O", "O", "O", "O", "In", "In", "In", "In", "Ta", "Ta", "Ta", "Ta", "O", "O", "O", "O", "O", "O", "O", "O", "O", "O", "O", "O", "O", "O", "O", "O", "Ta", "Ta", "Ta", "Ta", "In", "In", "In", "In", "O", "O", "O", "O", "O", "O", "O", "O", "Re", "Re", "Re", "Re", "Re", "Re", "Re", "Re", "Re", "Re", "Re", "Re", "Re", "Re", "Re", "Re", "Re", "Re", "Re", "Re", "Re", "Re", "Re", "Re", "Re", "Re", "Re", "Re", "Re", "Re", "Re", "Re", "Re", "Re", "Re", "Re", "Re", "Re", "Re", "Re", "Re", "Re", "Re", "Re", "Re", "Re", "Re", "Re", "Re", "Re", "Re", "Re", "Re", "Re", "Re", "Re", "Re", "Re", "Re", "Re"], "positions_angstrom": [[-2.293, 1.256, 5.5], [-7.448, 1.256, 5.5], [-2.403, 6.086, 5.5], [-7.558, 6.086, 5.5], [-0.39, 3.577, 5.501], [-5.544, 3.577, 5.501], [-0.499, 8.406, 5.501], [-5.654, 8.406, 5.501], [-3.864, 0.001, 6.025], [-9.018, 0.001, 6.025], [-3.973, 4.831, 6.025], [-9.128, 4.831, 6.025], [-1.342, 2.416, 6.626], [-6.496, 2.416, 6.626], [-1.451, 7.246, 6.626], [-6.606, 7.246, 6.626], [-4.913, 1.354, 7.151], [-10.067, 1.354, 7.151], [-5.022, 6.184, 7.151], [-10.177, 6.184, 7.151], [-2.926, 3.478, 7.151], [-8.081, 3.478, 7.151], [-3.035, 8.308, 7.151], [-8.19, 8.308, 7.151], [-0.385, 3.458, 8.292], [-5.54, 3.458, 8.292], [-0.495, 8.288, 8.292], [-5.65, 8.288, 8.292], [-2.3, 1.372, 8.292], [-7.455, 1.372, 8.292], [-2.409, 6.202, 8.292], [-7.564, 6.202, 8.292], [-3.92, 2.414, 8.741], [-9.075, 2.414, 8.741], [-4.03, 7.244, 8.741], [-9.184, 7.244, 8.741], [-1.508, 9.659, 9.555], [-6.662, 9.659, 9.555], [-1.398, 4.83, 9.555], [-6.553, 4.83, 9.555], [-3.17, 3.668, 9.925], [-8.324, 3.668, 9.925], [-3.279, 8.497, 9.925], [-8.434, 8.497, 9.925], [-4.672, 1.162, 9.925], [-9.827, 1.162, 9.925], [-4.782, 5.992, 9.925], [-9.936, 5.992, 9.925], [-2.12, 1.17, 11.32], [-7.25, 1.156, 11.312], [-2.207, 5.996, 11.319], [-7.331, 5.988, 11.298], [-0.616, 3.674, 11.292], [-5.748, 3.662, 11.321], [-0.705, 8.497, 11.317], [-5.834, 8.486, 11.329], [-4.085, 9.655, 11.591], [-9.24, 9.654, 11.609], [-3.977, 4.83, 11.621], [-9.128, 4.831, 11.578], [-1.39, 2.454, 12.49], [-6.508, 2.415, 12.494], [-1.452, 7.238, 12.499], [-6.562, 7.205, 12.505], [-4.879, 1.337, 12.933], [-10.082, 1.344, 12.903], [-4.916, 6.186, 12.989], [-10.113, 6.184, 12.896], [-3.04, 3.466, 12.978], [-8.154, 3.468, 12.892], [-3.079, 8.314, 12.942], [-8.185, 8.308, 12.914], [-0.431, 3.524, 14.013], [-5.633, 3.41, 14.128], [-0.458, 8.294, 14.106], [-5.681, 8.226, 14.199], [-2.271, 1.427, 14.172], [-7.496, 1.352, 14.099], [-2.33, 6.226, 14.124], [-7.527, 6.122, 14.015], [-3.984, 2.32, 14.505], [-9.136, 2.441, 14.399], [-3.966, 7.324, 14.526], [-9.132, 7.204, 14.403], [-1.192, 0.022, 15.337], [-6.546, -0.009, 15.366], [-1.34, 4.871, 15.405], [-6.621, 4.766, 15.402], [-3.583, 3.482, 15.991], [-8.516, 3.545, 15.78], [-3.188, 8.557, 15.724], [-8.333, 8.268, 15.778], [-4.71, 1.07, 15.724], [-9.93, 1.361, 15.76], [-4.366, 6.181, 16.029], [-9.762, 6.095, 15.781], [-8.71, 3.535, 17.854], [-9.556, 6.057, 17.85], [-10.237, 8.622, 17.945], [-5.992, 2.879, 17.943], [-6.79, 5.5, 17.955], [-7.564, 8.008, 17.779], [-8.007, 0.952, 17.928], [-3.232, 2.262, 17.874], [-4.028, 4.777, 17.624], [-4.757, 7.319, 17.922], [-5.156, 0.344, 17.792], [-10.673, 1.585, 17.797], [-1.19, 4.068, 17.953], [-1.961, 6.671, 17.957], [-2.741, 9.205, 17.792], [-7.548, 2.447, 20.008], [-8.312, 5.01, 20.022], [-9.012, 7.581, 19.978], [-4.778, 1.788, 19.98], [-5.495, 4.399, 19.971], [-6.272, 6.981, 20.061], [-7.008, 9.514, 19.93], [-2.002, 1.155, 19.958], [-2.812, 3.735, 19.981], [-3.539, 6.297, 20.0], [-4.248, 8.901, 19.973], [-9.589, 0.512, 20.002], [-10.274, 3.071, 20.024], [-11.033, 5.659, 20.015], [-1.525, 8.249, 19.991], [-8.73, 3.505, 22.255], [-9.476, 6.081, 22.255], [-10.221, 8.657, 22.255], [-5.966, 2.861, 22.255], [-6.712, 5.437, 22.255], [-7.457, 8.013, 22.255], [-7.984, 0.929, 22.255], [-3.202, 2.217, 22.255], [-3.948, 4.793, 22.255], [-4.694, 7.369, 22.255], [-5.22, 0.285, 22.255], [-10.748, 1.573, 22.255], [-1.184, 4.149, 22.255], [-1.93, 6.725, 22.255], [-2.675, 9.301, 22.255], [-7.56, 2.432, 24.48], [-8.306, 5.008, 24.48], [-9.051, 7.584, 24.48], [-4.796, 1.788, 24.48], [-5.542, 4.364, 24.48], [-6.288, 6.94, 24.48], [-7.033, 9.516, 24.48], [-2.032, 1.144, 24.48], [-2.778, 3.72, 24.48], [-3.524, 6.296, 24.48], [-4.269, 8.872, 24.48], [-9.578, 0.5, 24.48], [-10.324, 3.076, 24.48], [-11.07, 5.652, 24.48], [-1.506, 8.228, 24.48]]}, "structure_relaxed_by_DFT": {"cell_angstrom": [[-0.219, 9.66, 0.0], [-10.31, 0.0, 0.0], [0.0, 0.0, 29.98]], "elements": ["O", "O", "O", "O", "O", "O", "O", "O", "In", "In", "In", "In", "Ta", "Ta", "Ta", "Ta", "O", "O", "O", "O", "O", "O", "O", "O", "O", "O", "O", "O", "O", "O", "O", "O", "Ta", "Ta", "Ta", "Ta", "In", "In", "In", "In", "O", "O", "O", "O", "O", "O", "O", "O", "O", "O", "O", "O", "O", "O", "O", "O", "In", "In", "In", "In", "Ta", "Ta", "Ta", "Ta", "O", "O", "O", "O", "O", "O", "O", "O", "O", "O", "O", "O", "O", "O", "O", "O", "Ta", "Ta", "Ta", "Ta", "In", "In", "In", "In", "O", "O", "O", "O", "O", "O", "O", "O", "Re", "Re", "Re", "Re", "Re", "Re", "Re", "Re", "Re", "Re", "Re", "Re", "Re", "Re", "Re", "Re", "Re", "Re", "Re", "Re", "Re", "Re", "Re", "Re", "Re", "Re", "Re", "Re", "Re", "Re", "Re", "Re", "Re", "Re", "Re", "Re", "Re", "Re", "Re", "Re", "Re", "Re", "Re", "Re", "Re", "Re", "Re", "Re", "Re", "Re", "Re", "Re", "Re", "Re", "Re", "Re", "Re", "Re", "Re", "Re"], "positions_angstrom": [[-2.293, 1.256, 5.5], [-7.448, 1.256, 5.5], [-2.403, 6.086, 5.5], [-7.558, 6.086, 5.5], [-0.39, 3.577, 5.501], [-5.544, 3.577, 5.501], [-0.499, 8.406, 5.501], [-5.654, 8.406, 5.501], [-3.864, 0.001, 6.025], [-9.018, 0.001, 6.025], [-3.973, 4.831, 6.025], [-9.128, 4.831, 6.025], [-1.342, 2.416, 6.626], [-6.496, 2.416, 6.626], [-1.451, 7.246, 6.626], [-6.606, 7.246, 6.626], [-4.913, 1.354, 7.151], [-10.067, 1.354, 7.151], [-5.022, 6.184, 7.151], [-10.177, 6.184, 7.151], [-2.926, 3.478, 7.151], [-8.081, 3.478, 7.151], [-3.035, 8.308, 7.151], [-8.19, 8.308, 7.151], [-0.385, 3.458, 8.292], [-5.54, 3.458, 8.292], [-0.495, 8.288, 8.292], [-5.65, 8.288, 8.292], [-2.3, 1.372, 8.292], [-7.455, 1.372, 8.292], [-2.409, 6.202, 8.292], [-7.564, 6.202, 8.292], [-3.92, 2.414, 8.741], [-9.075, 2.414, 8.741], [-4.03, 7.244, 8.741], [-9.184, 7.244, 8.741], [-1.508, 9.659, 9.555], [-6.662, 9.659, 9.555], [-1.398, 4.83, 9.555], [-6.553, 4.83, 9.555], [-3.17, 3.668, 9.925], [-8.324, 3.668, 9.925], [-3.279, 8.497, 9.925], [-8.434, 8.497, 9.925], [-4.672, 1.162, 9.925], [-9.827, 1.162, 9.925], [-4.782, 5.992, 9.925], [-9.936, 5.992, 9.925], [-2.118, 1.172, 11.29], [-7.257, 1.158, 11.277], [-2.213, 6.0, 11.28], [-7.344, 5.993, 11.278], [-0.612, 3.665, 11.268], [-5.74, 3.656, 11.284], [-0.698, 8.495, 11.277], [-5.837, 8.481, 11.297], [-4.084, 9.654, 11.613], [-9.241, 9.656, 11.639], [-3.975, 4.827, 11.65], [-9.134, 4.83, 11.611], [-1.387, 2.445, 12.488], [-6.502, 2.412, 12.476], [-1.458, 7.244, 12.477], [-6.569, 7.214, 12.497], [-4.89, 1.332, 12.908], [-10.088, 1.336, 12.903], [-4.941, 6.18, 12.97], [-10.131, 6.192, 12.888], [-3.024, 3.46, 12.969], [-8.134, 3.465, 12.879], [-3.073, 8.311, 12.916], [-8.176, 8.323, 12.918], [-0.397, 3.528, 13.976], [-5.628, 3.409, 14.09], [-0.472, 8.316, 14.057], [-5.686, 8.221, 14.164], [-2.269, 1.416, 14.142], [-7.49, 1.333, 14.06], [-2.337, 6.215, 14.071], [-7.564, 6.135, 13.995], [-3.996, 2.311, 14.508], [-9.11, 2.44, 14.404], [-3.963, 7.303, 14.518], [-9.162, 7.215, 14.415], [-1.198, 0.032, 15.347], [-6.543, -0.038, 15.356], [-1.332, 4.856, 15.385], [-6.626, 4.794, 15.388], [-3.636, 3.462, 15.969], [-8.482, 3.566, 15.743], [-3.179, 8.542, 15.686], [-8.414, 8.327, 15.782], [-4.711, 1.016, 15.665], [-9.916, 1.373, 15.752], [-4.357, 6.137, 15.959], [-9.774, 6.099, 15.771], [-8.671, 3.539, 17.873], [-9.534, 6.05, 17.894], [-10.191, 8.63, 17.939], [-5.949, 2.909, 17.983], [-6.762, 5.5, 17.978], [-7.523, 7.998, 17.792], [-7.973, 0.956, 17.938], [-3.152, 2.291, 17.96], [-4.0, 4.789, 17.571], [-4.726, 7.323, 17.975], [-5.103, 0.398, 17.807], [-10.657, 1.604, 17.804], [-1.163, 4.124, 17.973], [-1.935, 6.656, 17.988], [-2.724, 9.191, 17.809], [-7.521, 2.451, 20.007], [-8.275, 5.019, 20.033], [-8.99, 7.597, 19.994], [-4.754, 1.789, 20.016], [-5.487, 4.397, 19.996], [-6.249, 6.981, 20.054], [-6.976, 9.529, 19.928], [-1.986, 1.159, 19.955], [-2.758, 3.754, 20.0], [-3.51, 6.292, 19.997], [-4.229, 8.902, 19.982], [-9.567, 0.52, 19.981], [-10.262, 3.081, 20.023], [-11.0, 5.68, 20.046], [-1.484, 8.262, 19.988], [-8.728, 3.503, 22.277], [-9.474, 6.078, 22.277], [-10.219, 8.654, 22.277], [-5.964, 2.859, 22.277], [-6.71, 5.434, 22.277], [-7.455, 8.01, 22.277], [-7.982, 0.927, 22.277], [-3.2, 2.215, 22.277], [-3.946, 4.79, 22.277], [-4.692, 7.366, 22.277], [-5.218, 0.283, 22.277], [-10.746, 1.571, 22.277], [-1.182, 4.147, 22.277], [-1.928, 6.722, 22.277], [-2.673, 9.298, 22.277], [-7.558, 2.429, 24.502], [-8.304, 5.005, 24.502], [-9.049, 7.581, 24.502], [-4.794, 1.785, 24.502], [-5.54, 4.361, 24.502], [-6.286, 6.937, 24.502], [-7.031, 9.513, 24.502], [-2.03, 1.142, 24.502], [-2.776, 3.717, 24.502], [-3.522, 6.293, 24.502], [-4.267, 8.869, 24.502], [-9.576, 0.498, 24.502], [-10.322, 3.073, 24.502], [-11.068, 5.649, 24.502], [-1.504, 8.225, 24.502]]}, "notes_on_the_results": {"warnings": ["The ceramic's top, from which the height is taken, is at its highest O, and 0.27 Å above the bare face's. Of the atoms in its outer 1 Å, 2 of 8 O have risen by 0.26 to 0.27 Å and 4 of 4 In have risen by 0.17 to 0.22 Å. The rest have kept their heights within 0.1 Å."]}, "run_times": ["search of a film's placings with PET-MAD (156 atoms): 182 s on 16 vCPUs (AMD EPYC).", "r²SCAN+rVV10 relaxation of a slab, 5 runs (60 to 156 atoms): 57 to 1,084 s each on 16 vCPUs (AMD EPYC).", "r²SCAN+rVV10 levels of a slab (156 atoms): 131 s on 16 vCPUs (AMD EPYC)."]}